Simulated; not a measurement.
{"step": "CH3CH2C* → CH3CHC* + H*", "face": "θ-CuAl₂(001)", "about": "Part of a network of reactions for the thermal atomic layer deposition of CuAl2 on itself. The slab was cut from the crystal at rev-vdW-DF2's lattice (a = 6.044, c = 4.870 Å), and is 7.1 Å thick, with its lowest 55% of atoms held and Al outermost. In rev-vdW-DF2 it had the lowest surface energy of 29 endings of 9 low-index faces that aren't polar, each in its smallest cell, at chemical potentials midway between those of the film's equilibria with its two neighbouring solids. In rev-vdW-DF2's tests of this slab with Cl, CO and an adatom, a finer k-mesh than the energies' moved an energy of adsorption by up to 0.07 eV (5.8%), a wider cell (where the site was the same) by 0.02 eV (1.8%), and more held layers by 0.10 eV (8.0%), where the percentages are of those energies' mean size. The film is taken to be this form of the crystal, though it may grow in another, or be amorphous.", "method": "Plane-wave PAW DFT in our DFT code. rev-vdW-DF2 made the structures and vibrations, from starts that learned potentials proposed, and r²SCAN+rVV10, optB88-vdW and RPBE are single points on those structures. optB88-vdW is close kin to rev-vdW-DF2, so their agreement shows little, and RPBE has no dispersion, so it binds large fragments too weakly. A star marks what is adsorbed. Each fragment is alone in its cell on a clean face, where a film that grows is crowded and rough. Energies are electronic, with no zero-point energy unless they say so. The slab is Al64Cu24, with its lowest 48 atoms held, in a cell of 1.46 nm² by 25 Å, with a dipole correction. Its k-mesh is 3×3 for structures and 3×3 for energies, which are extrapolated from a Gaussian smearing of 0.2 eV. Each energy had a search for lower electronic states. rev-vdW-DF2's also tested for a magnet, and the other methods have spin only where it found one. Wavenumbers are with the slab held still, so by the reduced mass the stretch of a bond to one of its atoms is too low, by up to about half where that atom is much the lighter. Reactants and products are each at their lowest found, and apart, from runs that aren't among those timed here. Atoms count as bonded within 1.22 times the sum of their covalent radii plus 0.1 Å, and hollows of different stacking aren't told apart.", "search": "The learned potential PET-MAD began 18 scans and 40 guesses with the bonds half made, and refined the lowest, which it also tried at 24 other places. Another learned potential climbed from 32 copies of the lowest tops. DFT tried 2 of the lowest paths, and a lower one may exist. Moves between sites and conformers are taken to be faster than the step. One calculator jumped between all these structures, which is the likely cause of any warning on its trajectory's energy.", "known_errors": ["Against 15 barriers of small molecules on Ru, Rh, Ir and NiAl, derived from measurements (three are those of functionals that match molecular beams, one of them RPBE), the mean absolute error was 0.41 eV (46% of the mean size) in rev-vdW-DF2, 0.50 (55%) in r²SCAN+rVV10, 0.35 (39%) in optB88-vdW and 0.16 (18%) in RPBE. On average rev-vdW-DF2 put the 7 from the gas 0.56 eV (77%) too low, the 5 splittings on the surface 0.29 eV (31%) too low and the 3 recombinations 0.28 eV (22%) too high. In rev-vdW-DF2, 29 differences between them of over 0.2 eV (0.87 on average) were 58% off, and 86% had the right sign. So rev-vdW-DF2 missed our pass mark (0.2 eV and 25%, with differences under 50% off and 85% right in sign). RPBE met it. Trends between faces are barely tested. No measured case had a halogen, a precursor or a large ligand, or was on Mo or a silicide.", "A random 162 steps were searched again on PET-MAD alone, about three times as hard and from another seed. In rev-vdW-DF2 its top was over 0.1 eV lower (about 14% of a typical barrier) in 24, and that much higher in 11. Only 10 of the lower ones were converged saddles that lead to the products, and those were at most 0.5 eV lower.", "As a test of the program alone, VASP made r²SCAN+rVV10 single points on the same structures for 1099 steps of smaller fragments without spin. Its barriers differed from our DFT code's by a mean 0.004 eV (0.6% of their mean size), and by at most 0.03."], "outcome": "The top is a saddle that was converged on DFT's forces, with a negative curvature along its mode. DFT relaxations from its two sides gave the structures before and after it. Those could stop at 0.05 eV/Å, so either may be a shelf and no true minimum.", "top_above_the_reactants_eV": {"rev-vdW-DF2": 1.15, "r²SCAN+rVV10": 1.24, "optB88-vdW": 1.13, "RPBE": 1.27, "range": "0.14 eV, 12% of their mean size (0.11 eV without RPBE)"}, "reaction_energy_eV": {"rev-vdW-DF2": 0.63, "r²SCAN+rVV10": 0.65, "optB88-vdW": 0.6, "RPBE": 0.71, "range": "0.11 eV, 17% of their mean size (0.05 eV without RPBE)", "signs": "agree"}, "rates": {"about": "By transition-state theory, at kT/h over the highest in free energy of the top and the two sides, with no tunnelling, diffusion or count of equivalent paths. Where two fragments meet, a constant is per site, and is to be multiplied by both coverages. The adsorbate's atoms vibrate harmonically on a rigid slab, with imaginary modes and those under 50 cm⁻¹ raised to that, which understates the entropy of what is loosely bound.", "°C": [200, 300, 400], "forward": {"rev-vdW-DF2_zero_point_change_to_the_top_eV": -0.19, "rev-vdW-DF2_prefactor_over_the_top_at_300_°C_per_s": "5.3e+12", "log10_rate_constant_per_s": {"rev-vdW-DF2": [2.5, 4.3, 5.6], "r²SCAN+rVV10": [1.5, 3.5, 5.0], "optB88-vdW": [2.7, 4.5, 5.8], "RPBE": [1.2, 3.3, 4.8], "range": [1.5, 1.2, 1.0], "range_without_RPBE": [1.2, 1.0, 0.8]}}, "backward": {"rev-vdW-DF2_zero_point_change_to_the_top_eV": -0.03, "rev-vdW-DF2_prefactor_over_the_top_at_300_°C_per_s": "3.8e+12", "log10_rate_constant_per_s": {"rev-vdW-DF2": [7.3, 8.3, 8.9], "r²SCAN+rVV10": [6.5, 7.6, 8.3], "optB88-vdW": [7.2, 8.1, 8.8], "RPBE": [6.9, 7.9, 8.6], "range": [0.8, 0.7, 0.6], "range_without_RPBE": [0.8, 0.7, 0.6]}}}, "in_rev-vdW-DF2": {"apart": {"CH3CH2C*": "C to 3 Al", "CH3CHC*": "C to 3 Al; C to 1 Al", "H*": "H to 1 Al"}, "along_the_path": {"before": {"eV_against_the_top_on_the_structures_mesh": -1.15, "parting_C2–H3_Å": 1.11, "bonded": "C to 3 Al"}, "top": {"eV_against_the_top_on_the_structures_mesh": 0.0, "parting_C2–H3_Å": 1.81, "bonded": "C to 3 Al; H to 1 Al"}, "after": {"eV_against_the_top_on_the_structures_mesh": -0.51, "parting_C2–H3_Å": 3.72, "bonded": "C to 3 Al; C to 1 Al; H to 1 Al"}}, "at_the_top": {"bonds_to_the_slab_Å": {"C1–Al(s)": [2.0, 2.02, 2.1], "H3–Al(s)": [1.71]}, "own_bonds_Å": {"C1–C2": 1.41, "C2–H4": 1.1, "C2–C5": 1.5, "C5–H6": 1.1, "C5–H7": 1.1, "C5–H8": 1.11}, "bader_charge_e": -2.25, "bader_charges_e": {"C1": -1.78, "C2": 0.01, "H3": -0.55, "H4": 0.02, "C5": 0.02, "H6": -0.01, "H7": 0.01, "H8": 0.02}, "work_function_eV": {"clean": 4.06, "with_it": 3.85}, "largest_move_of_a_slab_atom_Å": 0.71, "wavenumbers_cm-1": "581i 95 111 162 246 292 395 431 577 647 829 917 976 1069 1194 1306 1341 1388 1420 1433 2908 2951 2961 3013", "structure_Å": "C1 0.00 0.00 1.25; C2 0.57 0.49 2.44; H3 1.77 1.71 1.83; H4 0.08 1.31 2.98; C5 1.53 -0.30 3.29; H6 2.22 -0.90 2.68; H7 2.11 0.34 3.97; H8 0.95 -1.01 3.91; Al(s) 1.36 -0.77 -0.03; Al(s) -1.34 -1.39 0.41; Al(s) -0.79 1.39 0.04; Al(s) 2.35 2.30 0.34"}}, "doubts": ["Some of these results are doubtful; see the notes after them."], "notes_on_the_results": {"doubts": ["The top moves distant atoms of the slab by up to 0.47 Å, so its energy may include a change of the face itself."]}, "run_times": ["a search for a fragment's poses with the learned potential PET-MAD (96 atoms): 379 s on 16 vCPUs (AMD EPYC).", "a search for a step's saddles with the learned potential PET-MAD (96 atoms): 993 s on 16 vCPUs (Intel Xeon).", "rev-vdW-DF2 search for a saddle and its ends in our DFT code, with the learned potential PET-MAD choosing the steps (96 atoms): 1,413 s on 16 vCPUs (Intel Xeon).", "rev-vdW-DF2 relaxation of a slab in our DFT code (88 atoms): 45 s on 16 vCPUs (AMD EPYC).", "rev-vdW-DF2 single point on a slab in our DFT code, with a search for lower electronic states, 3 runs (88 to 96 atoms): 29 to 451 s each on 16 vCPUs (AMD EPYC, Intel Xeon).", "r²SCAN+rVV10 single point on a slab in our DFT code, with a search for lower electronic states, 2 runs (88 to 96 atoms): 112 to 271 s each on 16 vCPUs (AMD EPYC, Intel Xeon).", "optB88-vdW single point on a slab in our DFT code, with a search for lower electronic states, 2 runs (88 to 96 atoms): 32 to 82 s each on 16 vCPUs (AMD EPYC).", "RPBE single point on a slab in our DFT code, with a search for lower electronic states, 2 runs (88 to 96 atoms): 34 to 54 s each on 16 vCPUs (AMD EPYC, Intel Xeon).", "searches for saddles and their ends with a learned potential, and not DFT (96 atoms): 18 s on one shared H100.", "rev-vdW-DF2 force constants of an adsorbate by finite differences in our DFT code, 2 runs (96 atoms): 486 to 716 s each on 16 vCPUs (AMD EPYC)."]}